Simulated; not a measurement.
{"formula": "CdAl2Te3Se", "space_group": "P1", "property": "relaxed structure and formation energy", "method": {"name": "r²SCAN+rVV10", "program": "dft"}, "notes": ["A learned potential took the relaxation's first steps, and DFT finished it. No distortion of lower symmetry was looked for, except any that an order of spins or orbitals brings, so the crystal may be unstable against one.", "The values with spin–orbit coupling rest on a further run, with no atom moved. All the others leave it out.", "The hull is built from a list of measured and predicted phases of these elements, in the same method. Most of those were relaxed by a learned potential and then loosely by DFT, which in a few left the potential's cell as it was.", "A label such as Al1 counts that element's sites, in the structure's order.", "The formation energy is relative to hcp Cd, fcc Al, trigonal Te and trigonal Se.", "Our list of phases has no other structure of this formula, so none was compared.", "The gap in r²SCAN+rVV10 is typically 20 to 30% too narrow, by our tests.", "With spin–orbit coupling a gap in r²SCAN+rVV10 is usually too narrow, so it needn't be nearer the real one than the gap without."], "values": {"formation_energy_eV_per_atom": -0.644, "energy_above_hull_meV_per_atom": 11, "cohesive_energy_eV_per_atom": 3.36, "band_gap_eV": 2.2, "gap_is_direct": true, "least_direct_gap_eV": 2.2, "density_g_per_cm3": 4.87, "volume_Å3_per_atom": 30.6, "magnetic_order": "none", "formation_energy_with_spin_orbit_eV_per_atom": -0.636, "band_gap_with_spin_orbit_eV": 1.99, "least_direct_gap_with_spin_orbit_eV": 1.99, "dimensions_of_bonding": 3, "is_polar": true, "nearest_neighbours_Å": {"Al–Se": 2.41, "Al–Te": 2.62, "Cd–Se": 2.69}, "neighbours": {"Cd": "1 Se at 2.69 Å and 3 Te (1 at 2.81, 1 at 2.82 and 1 at 2.83 Å) [CdSeTe₃ tetrahedron, angles 105 to 112°]", "Al1 and Al2": "1 Se at 2.41 to 2.42 Å and 3 Te at 2.62 to 2.63 Å [AlSeTe₃ tetrahedron, angles 102 to 121°]", "Te1, Te2 and Te3": "2 Al at 2.62 to 2.63 Å and 1 Cd at 2.81 to 2.83 Å", "Se": "2 Al at 2.41 and 2.42 Å (111° apart) and 1 Cd at 2.69 Å"}, "shortest_distances_of_other_pairs_Å": {"Al–Al": 3.97}, "lowest_mixture_of_other_formulas": [{"formula": "CdAl2Te4", "space_group": "I-4", "share_of_atoms": 0.5, "formation_energy_eV_per_atom": -0.554, "structure_is_from": "the Materials Project"}, {"formula": "Al2TeSe2", "space_group": "I4_1md", "share_of_atoms": 0.357, "formation_energy_eV_per_atom": -0.854, "structure_is_by_analogy": true}, {"formula": "CdTe", "space_group": "F-43m", "share_of_atoms": 0.143, "formation_energy_eV_per_atom": -0.517, "structure_is_from": "the Materials Project"}], "energy_above_that_mixture_meV_per_atom": 11}, "structure": {"cell": {"a": 6.077, "b": 6.121, "c": 7.141, "alpha": 115.03, "beta": 113.87, "gamma": 91.07}, "sites": [["Cd", "1a", 0, 0, 0], ["Al", "1a", 0.5167, 0.5174, 0.9951], ["Al", "1a", 0.7508, 0.2777, 0.5139], ["Te", "1a", 0.139, 0.1337, 0.7232], ["Te", "1a", 0.3988, 0.8732, 0.2798], ["Te", "1a", 0.8944, 0.4279, 0.2789], ["Se", "1a", 0.6102, 0.6111, 0.736]], "relaxed_in": "r²SCAN+rVV10", "before_relaxation": {"source": "a calculated one from the Open Quantum Materials Database", "space_group": "P1", "cell": {"a": 6.153, "b": 6.198, "c": 7.205, "alpha": 115.2, "beta": 113.9, "gamma": 91.13}, "sites": [["Cd", "1a", 0, 0, 0], ["Al", "1a", 0.5171, 0.5166, 0.9952], ["Al", "1a", 0.7509, 0.2757, 0.5131], ["Te", "1a", 0.1391, 0.1317, 0.721], ["Te", "1a", 0.3981, 0.8715, 0.2806], ["Te", "1a", 0.8956, 0.4299, 0.2808], ["Se", "1a", 0.6082, 0.6091, 0.734]]}}, "notes_on_the_results": {"notes": ["Through its 3 Te and 1 Se, Cd shares corners with 8 Al. Through its 3 Te and 1 Se, each Al shares corners with 4 Cd and 4 Al (Al–Se/Te–Al 108 to 111°).", "No moments survive from a start with parallel spins.", "The band gap is direct, at Γ."], "on_the_method": {"known_error": "On compounds with a large volume per atom in our tests, it missed measured formation enthalpies by 0.06 eV per atom and volumes by 1.7% on average. Its competing phases and elements may have used any of our builds. Put on one zero, their energies agreed within 0.13 meV per atom in nine of ten, but about one magnetic run in fifty ended in another state."}}, "run_times": {"relaxation_and_ground_state": ["The learned potential PET-MAD, first guess at the structure, which DFT may not use (7 atoms): 15 s on 4 vCPUs (AMD EPYC).", "r²SCAN+rVV10 single point, 2 runs (7 atoms): 14 s (36 k-points) and 64 s (48 k-points, spin-polarised) on 4 vCPUs (Intel Xeon).", "r²SCAN+rVV10 single point (7 atoms, 180 k-points): 16 s on 16 vCPUs (Intel Xeon).", "r²SCAN+rVV10 relaxation (7 atoms, 48 k-points, 7 steps): 14 s on 16 vCPUs (Intel Xeon).", "r²SCAN+rVV10 single point with band energies (7 atoms, 48 k-points, bands at 196 k-points): 15 s on 16 vCPUs (Intel Xeon).", "r²SCAN+rVV10 single point with band energies (7 atoms, 48 k-points, bands at 29 k-points): 39 s on 4 vCPUs (Intel Xeon).", "r²SCAN+rVV10+SOC single point with band energies, 2 runs (7 atoms, 36 k-points): 8 s (with a search for the band edges over many further k-points) and 44 s (bands at 11 k-points) on 16 vCPUs.", "Together these used 35 vCPU-minutes."]}}